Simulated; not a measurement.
{"case": "Al in place of Ge at the interface of NiGe(212) on Ge(001)", "method": "The results below are calculated by density functional theory, and not measured. Each follows the name of its functional. The learned potential PET-MAD relaxed 280 starting structures. From its lowest and displacements of the best, r²SCAN in our DFT code (PAW, 500 eV, Gaussian smearing of 0.1 eV) relaxed 27 to 0.02 eV/Å on a shifted 3×3 k-mesh, and gave the listed sites' values on 6×5. The slab has a dipole correction. Its two ends are held, at the distance that PET-MAD's relaxation or else the clean cell gave, unless r²SCAN's stress across it was over 0.3 GPa and so reset that. HSE06, also in our DFT code, ran on the whole cell at r²SCAN's structures. Its value is its difference from r²SCAN on 2×2, added to r²SCAN's. Taking that on 2×2 with another shift instead moves the energies and shifts that are given by up to 0.01 eV. For 3 of HSE06's sites our DFT code warned that a state with a gap or unpaired electrons might lie lower, which wasn't pursued. Band edges are the bulk crystal's in the same functional, placed in the cell by the potential at its atoms. For the lower density, only each region's lowest site, and any undistorted rival of a distorted one, were relaxed again by r²SCAN in a wider cell, with spin where they had it and values on 2×4. The meshes leave a change of under about 0.03 eV between the densities unresolved. A site has spin only where a moment is given. Nothing has spin–orbit coupling.", "check_against_measurements": "This method failed its check against measurements: r²SCAN missed 14 segregation and partition energies at silicides and germanides by 0.46 eV (root mean square), against 0.28 eV for guessing zero, though nearly all of those rest on one study each and about half weren't at equilibrium. Its shifts at the lowest site missed 22 measured changes in the effective barrier, mostly at unknown densities of dopant, by 0.26 eV, against 0.29 eV for guessing no change, and had the right sign for only 11 of the 15 that were 0.1 eV or more. No measurement tested the segregation energy from the semiconductor's interior, which site is lowest, the barriers themselves, or any value in HSE06 or at the lower density.", "numerical_checks": "In 24 cases at contacts, r²SCAN single points in VASP came within 0.08 eV of our DFT code's for one segregation energy each and any shift, and a finer k-mesh moved those by up to 0.04 eV. A longer search found no lower site for that energy but for a form of Se in Si that only a dense sheet can take. A slab thinner by a fifth moved four dopants' energies at one contact by up to 0.07 eV from the semiconductor's interior and 0.13 eV from the metal's.", "limits": "This is one ordered interface at 0 K, with one dopant atom in each cell. It has no steps, dislocations, vacancies, clusters or second phases, which can dominate a real sample, and nothing tests whether so much of the dopant would dissolve.", "interface": "Calculated figures here are r²SCAN's, unless another method is named. NiGe (MnP type, space group Pnma, with a = 5.31, b = 3.45 and c = 5.80 Å before straining) is laid with its (212) face on Ge(001), and its [−1 0 1] direction along the semiconductor's [1 −1 0]. The semiconductor has r²SCAN's own lattice, and the contact is strained to fit it, by +2.1% along that direction and +1.1% across it, with a shear strain of 2.2%. That leaves it under a mean tension of 3.5 GPa, which a relaxed film lacks. That stress lowers a dopant's energy inside the contact by about 0.11 eV for each 5 Å³ that it adds, and does the opposite for one that shrinks the crystal. This orientation was picked because it fits a small cell, and needn't be the one in which a real film grows. The Ge ends in a plane of 3 Ge (a whole one has 4), with 1 bond between those atoms. The next plane has 1 Ni, and the one over it 4 Ni and 4 Ge. At the interface, 1 Ni lies off the contact's own sites, and is counted with it. The bonds from the semiconductor to the contact, up to 1.2 times the sum of the covalent radii, are 10 Ge–Ni of 2.33 to 2.55 Å and 3 Ge–Ge of 2.63 to 2.83 Å. The slab has 30 Å of the semiconductor under 17 Å of the contact. The contact's far face is held on the strained crystal's sites, and is bare. Hydrogen closes every bond of the semiconductor's far face. The learned potential PET-MAD searched over where each crystal ends and how the two lie, with single atoms of Ni and Ge added or removed, and r²SCAN relaxed 10 of its lowest structures. The lowest of those was taken. Short anneals with that potential then found no lower arrangement of the same atoms. The search may have missed a lower structure, and kept only abrupt ones, so any mixing or further reaction of the two crystals is left out. The structure wasn't compared with a measured one.", "definitions": "The segregation energy is that of the cell with Al on the lowest site found at the interface, less that with it on the lowest found in one side's interior, both in place of Ge. It is negative where the dopant prefers the interface, which reaches from about 3.6 Å under the boundary to 3.9 Å over it. The boundary is the height at which Ge, below, meets NiGe. The energies in sites count from that lowest site at the interface. Every cell is neutral and has one dopant, so in an interior too the dopants form a sheet. Its carriers can pass to the other side, 1 to 2 nm away, so that reference isn't a bulk crystal's at a set Fermi level. The shift is the doped cell's barrier for electrons less the clean cell's, from the electrostatic potential at the deep atoms of each side, so that it includes any band bending in the first 1 to 2 nm. The barrier for holes changes by as much the other way. A barrier lies between the Fermi level and a band edge of bulk Ge, and is negative where the Fermi level is in that band. Al was also tried in place of Ni or as an interstitial, with DFT only where the potential put that near the lowest. Sites that replace different atoms are compared at the chemical potentials that the crystals Ge and NiGe set.", "warnings": ["HSE06 had a coarse k-mesh here, on which other contacts' shifts were up to about 0.1 eV off.", "In r²SCAN the fit leaves NiGe under a mean tension of 3.5 GPa, which can move a misfitting dopant's energy there by tenths of an eV from a relaxed film's.", "Some of these results are doubtful; see the notes after them."], "dopant_density_in_1e14_per_cm2": 1.55, "segregation_energy_eV": {"from the interior of Ge": {"r2SCAN": -0.93, "HSE06": -1.09}, "from the interior of NiGe": {"r2SCAN": -0.19, "HSE06": -0.14}}, "electron_barrier_shift_eV": {"r2SCAN": 0.01, "HSE06": 0.03}, "lowest_site_at_the_interface": {"relaxed_in": "r2SCAN", "place": "the second atomic layer of NiGe", "sort": "in place of Ge", "height_over_the_boundary_A": 1.4, "neighbours": "4 Ni at 2.44 to 2.59 Å and 4 Ge at 2.75 to 2.79 Å", "replaces_atom": 101}, "partition_energy_eV": {"inside NiGe less inside Ge": {"r2SCAN": -0.74, "HSE06": -0.95}}, "barriers_eV": {"r2SCAN": {"clean": {"for electrons": 0.35, "for holes": 0.01}, "doped": {"for electrons": 0.36, "for holes": 0.0}}, "HSE06": {"clean": {"for electrons": 0.61, "for holes": 0.13}, "doped": {"for electrons": 0.64, "for holes": 0.1}}}, "at_a_lower_density_in_r2SCAN": {"dopant_density_in_1e14_per_cm2": 0.78, "segregation_energy_eV": {"from the interior of Ge": -0.88, "from the interior of NiGe": -0.2}, "electron_barrier_shift_eV": 0.01, "neighbours_at_the_interface": "4 Ni at 2.43 to 2.58 Å and 4 Ge at 2.74 to 2.78 Å"}, "sites": [{"relaxed_in": "r2SCAN", "place": "the interior of Ge", "sort": "in place of Ge", "height_over_the_boundary_A": -14.2, "neighbours": "4 Ge at 2.45 to 2.46 Å", "replaces_atom": 51, "counts_as_the_interface": false, "energy_eV": {"r2SCAN": 0.93, "HSE06": 1.09}, "raises_the_upper_ends_levels_against_the_lowers_by_eV": {"r2SCAN": -0.19}}, {"relaxed_in": "r2SCAN", "place": "the seventh atomic layer of Ge", "sort": "in place of Ge", "height_over_the_boundary_A": -8.6, "neighbours": "4 Ge at 2.45 to 2.46 Å", "replaces_atom": 55, "counts_as_the_interface": false, "energy_eV": {"r2SCAN": 0.9}, "raises_the_upper_ends_levels_against_the_lowers_by_eV": {"r2SCAN": -0.11}}, {"relaxed_in": "r2SCAN", "place": "the third atomic layer of Ge", "sort": "in place of Ge", "height_over_the_boundary_A": -2.7, "neighbours": "4 Ge at 2.48 to 2.51 Å", "replaces_atom": 84, "counts_as_the_interface": true, "energy_eV": {"r2SCAN": 0.54, "HSE06": 0.61}, "electron_barrier_shift_eV": {"r2SCAN": 0.11, "HSE06": 0.22}}, {"relaxed_in": "r2SCAN", "place": "the first atomic layer of Ge", "sort": "in place of Ge", "height_over_the_boundary_A": 0.3, "neighbours": "2 Ni at 2.37 to 2.40 Å and 2 Ge at 2.51 to 2.73 Å", "replaces_atom": 91, "counts_as_the_interface": true, "energy_eV": {"r2SCAN": 0.38}, "electron_barrier_shift_eV": {"r2SCAN": 0.02}}, {"relaxed_in": "r2SCAN", "place": "the second atomic layer of NiGe", "sort": "in place of Ge", "height_over_the_boundary_A": 1.2, "neighbours": "6 Ni at 2.36 to 2.59 Å and 1 Ge at 2.76 Å", "replaces_atom": 103, "counts_as_the_interface": true, "energy_eV": {"r2SCAN": 0.12}, "electron_barrier_shift_eV": {"r2SCAN": 0.02}}, {"relaxed_in": "r2SCAN", "place": "the second atomic layer of NiGe", "sort": "in place of Ge", "height_over_the_boundary_A": 1.4, "neighbours": "4 Ni at 2.44 to 2.59 Å and 4 Ge at 2.75 to 2.79 Å", "replaces_atom": 101, "counts_as_the_interface": true, "energy_eV": {"r2SCAN": 0.0, "HSE06": 0.0}, "electron_barrier_shift_eV": {"r2SCAN": 0.01, "HSE06": 0.03}}, {"relaxed_in": "r2SCAN", "place": "the second atomic layer of NiGe", "sort": "in place of Ge", "height_over_the_boundary_A": 2.0, "neighbours": "6 Ni at 2.38 to 2.60 Å and 1 Ge at 2.66 Å", "replaces_atom": 100, "counts_as_the_interface": true, "energy_eV": {"r2SCAN": 0.04, "HSE06": 0.02}, "electron_barrier_shift_eV": {"r2SCAN": 0.05, "HSE06": 0.07}}, {"relaxed_in": "r2SCAN", "place": "the third atomic layer of NiGe", "sort": "in place of Ge", "height_over_the_boundary_A": 3.1, "neighbours": "6 Ni at 2.43 to 2.64 Å and 1 Ge at 2.77 Å", "replaces_atom": 109, "counts_as_the_interface": true, "energy_eV": {"r2SCAN": 0.12}, "electron_barrier_shift_eV": {"r2SCAN": 0.04}}, {"relaxed_in": "r2SCAN", "place": "the interior of NiGe", "sort": "in place of Ge", "height_over_the_boundary_A": 8.3, "neighbours": "6 Ni at 2.38 to 2.56 Å and 1 Ge at 2.77 Å", "replaces_atom": 134, "counts_as_the_interface": false, "energy_eV": {"r2SCAN": 0.2}}, {"relaxed_in": "r2SCAN", "place": "the interior of NiGe", "sort": "in place of Ge", "height_over_the_boundary_A": 9.9, "neighbours": "6 Ni at 2.38 to 2.57 Å and 1 Ge at 2.77 Å", "replaces_atom": 142, "counts_as_the_interface": false, "energy_eV": {"r2SCAN": 0.19, "HSE06": 0.14}}], "change_in_an_electrons_potential_energy": {"about": "In r²SCAN, with the dopant on that lowest site: the median over the other atoms in slices of 4 Å, against the deep atoms of Ge.", "height_over_the_boundary_A": [-29, -26, -22, -19, -14, -10, -6, -2, 2, 6, 10, 14, 17], "eV": [0.0, 0.0, 0.0, 0.0, 0.0, 0.0, 0.01, 0.01, 0.02, 0.0, -0.01, -0.01, -0.02]}, "structures": {"about": "Cartesian positions in Å, both relaxed in r²SCAN. The doped one has the lowest site at the interface, and began from PET-MAD's relaxed structure. Atoms count from 1.", "cell": [[-8.0261, 0.0, 0.0], [-4.013, -8.0261, 0.0], [0.0, 0.0, 61.3178]], "boundary_z": 37.63, "held_atoms": [1, 2, 8, 9, 15, 16, 22, 23, 29, 30, 31, 32, 33, 34, 35, 36, 161, 164, 165, 169, 170, 171, 172, 173, 174, 175, 176], "clean": ["Ge -8.327 -8.018 7.884", "Ge -7.975 -6.011 9.213", "Ge -1.960 -1.998 10.627", "Ge -6.022 -8.018 12.041", "Ge -8.028 -4.005 13.458", "Ge -8.022 -1.999 14.876", "Ge -6.016 -6.011 16.294", "Ge -4.314 -8.018 7.884", "Ge -3.962 -6.011 9.213", "Ge -5.973 -1.998 10.627", "Ge -10.035 -8.018 12.041", "Ge -4.015 -4.005 13.458", "Ge -4.009 -1.999 14.876", "Ge -10.029 -6.011 16.294", "Ge -4.315 -4.005 7.884", "Ge -3.962 -1.998 9.213", "Ge -9.986 -6.011 10.627", "Ge -2.009 -4.005 12.041", "Ge -8.028 -8.018 13.458", "Ge -8.022 -6.012 14.875", "Ge -2.003 -1.999 16.295", "Ge -8.328 -4.005 7.884", "Ge -7.975 -1.998 9.213", "Ge -5.973 -6.011 10.627", "Ge -6.022 -4.005 12.041", "Ge -4.015 -8.018 13.458", "Ge -4.009 -6.012 14.875", "Ge -6.016 -1.999 16.295", "H -9.834 -8.018 7.622", "H -7.677 -8.018 6.501", "H -11.690 -8.018 6.501", "H -5.821 -8.017 7.622", "H -5.822 -4.005 7.623", "H -3.665 -4.005 6.501", "H -9.835 -4.005 7.624", "H -7.679 -4.005 6.500", "Ge -6.015 -4.005 17.713", "Ge -4.008 -8.018 19.131", "Ge -4.008 -6.013 20.551", "Ge -6.014 -1.999 21.969", "Ge -10.027 -8.019 23.389", "Ge -4.007 -4.003 24.806", "Ge -4.011 -2.003 26.234", "Ge -10.023 -6.007 27.647", "Ge -1.994 -4.003 29.072", "Ge -8.004 -8.020 30.460", "Ge -2.002 -4.006 17.713", "Ge -8.022 -8.018 19.131", "Ge -8.021 -6.012 20.551", "Ge -2.001 -1.997 21.968", "Ge -6.014 -8.020 23.393", "Ge -8.021 -4.004 24.802", "Ge -8.017 -2.002 26.226", "Ge -6.014 -6.004 27.632", "Ge -6.019 -4.021 29.079", "Ge -4.020 -8.000 30.472", "Ge -6.015 -8.018 17.712", "Ge -8.022 -4.006 19.133", "Ge -8.021 -1.998 20.549", "Ge -6.015 -6.014 21.972", "Ge -6.013 -4.005 23.386", "Ge -4.005 -8.019 24.811", "Ge -4.002 -6.007 26.223", "Ge -6.019 -2.006 27.660", "Ge -10.029 -8.014 29.065", "Ge -4.002 -4.009 30.489", "Ge -10.028 -8.018 17.712", "Ge -4.009 -4.006 19.133", "Ge -4.008 -1.998 20.549", "Ge -10.028 -6.012 21.971", "Ge -2.002 -4.002 23.385", "Ge -8.023 -8.022 24.812", "Ge -8.023 -6.008 26.220", "Ge -1.996 -2.002 27.644", "Ge -6.009 -8.009 29.038", "Ge -8.023 -4.017 30.513", "Ge -8.034 -6.051 31.919", "Ge -1.992 -2.015 33.305", "Ge -2.011 0.002 34.707", "Ge -7.992 -3.668 36.175", "Ge -8.164 -0.377 36.301", "Ge -4.005 -6.008 31.919", "Ge -6.003 -1.899 33.290", "Ge -6.072 -0.025 34.925", "Ge -4.024 -4.022 35.978", "Ge -3.429 -2.050 37.419", "Ge -3.994 -1.988 31.882", "Ge -10.035 -6.097 33.370", "Ge -9.957 -4.063 34.710", "Ge -7.950 -7.972 36.207", "Ge -7.044 -6.281 37.838", "Ge -8.019 -1.973 31.887", "Ge -6.021 -5.994 33.326", "Ge -6.053 -3.903 34.651", "Ge -4.537 -5.991 37.373", "Ni -3.204 -5.627 39.341", "Ni -7.289 -4.038 38.423", "Ni -4.328 -7.911 38.760", "Ni -4.584 -1.475 39.584", "Ge -2.176 -1.241 39.582", "Ge -4.894 -3.820 39.074", "Ge -9.565 -4.264 38.578", "Ge -6.861 -1.760 38.917", "Ni -7.002 -0.674 40.966", "Ni -7.122 -7.166 40.094", "Ni -8.598 -2.871 40.408", "Ni -4.529 -4.414 41.367", "Ge -10.191 -4.484 41.231", "Ge -4.729 -6.772 40.774", "Ge -9.454 -7.114 40.092", "Ge -6.961 -4.830 40.625", "Ni -6.887 -3.663 42.636", "Ni -2.888 -2.164 41.725", "Ni -8.452 -5.973 42.143", "Ni -4.403 -7.430 43.036", "Ge -10.069 -7.528 42.881", "Ge -8.555 -1.749 42.454", "Ge -5.249 -2.107 41.848", "Ge -6.780 -7.850 42.342", "Ni -2.790 -5.189 43.443", "Ge -5.151 -5.120 43.577", "Ni -8.927 -2.122 37.745", "Ni -6.776 -6.695 44.350", "Ni -4.292 -0.951 43.841", "Ni -8.276 -2.455 44.701", "Ge -5.925 -2.504 44.584", "Ge -8.430 -4.795 44.142", "Ge -2.634 -2.848 44.004", "Ni -2.655 -1.679 46.018", "Ni -6.696 -0.182 45.124", "Ni -4.187 -3.954 45.522", "Ni -8.161 -5.463 46.401", "Ge -5.807 -5.525 46.289", "Ge -8.330 -7.805 45.856", "Ge -1.021 -0.128 45.258", "Ge -10.541 -5.875 45.690", "Ni -2.521 -4.713 47.698", "Ni -6.574 -3.202 46.813", "Ni -4.065 -6.998 47.196", "Ni -4.039 -0.470 48.115", "Ge -1.688 -0.535 47.999", "Ge -4.190 -2.807 47.545", "Ge -8.928 -3.136 46.936", "Ge -6.416 -0.868 47.391", "Ni -10.414 -7.730 49.405", "Ni -6.454 -6.233 48.504", "Ni -7.957 -1.975 48.898", "Ni -3.908 -3.528 49.793", "Ge -9.568 -3.552 49.637", "Ge -4.073 -5.838 49.193", "Ge -8.797 -6.158 48.640", "Ge -6.293 -3.890 49.076", "Ni -6.317 -2.745 51.091", "Ni -2.323 -1.271 50.255", "Ni -7.833 -4.985 50.593", "Ni -3.788 -6.484 51.423", "Ge -9.451 -6.551 51.407", "Ge -7.968 -0.801 50.918", "Ge -4.679 -1.190 50.347", "Ge -6.164 -6.933 50.762", "Ni -6.199 -5.740 52.740", "Ni -2.194 -4.256 51.807", "Ni -7.706 -8.019 52.254", "Ni -7.701 -1.494 53.126", "Ge -5.348 -1.563 53.013", "Ge -7.874 -3.815 52.664", "Ge -4.553 -4.171 52.068", "Ge -1.996 -1.959 52.549", "Ni -2.071 -0.742 54.432", "Ni -10.135 -7.265 53.550", "Ni -3.611 -3.020 53.935", "Ni -7.586 -4.522 54.818", "Ge -5.234 -4.591 54.704", "Ge -7.746 -6.860 54.256", "Ge -4.461 -7.197 53.663", "Ge -9.975 -4.928 54.111"], "doped": ["Ge -8.327 -8.018 7.869", "Ge -7.975 -6.011 9.198", "Ge -1.960 -1.997 10.614", "Ge -6.025 -8.016 12.029", "Ge -8.032 -4.002 13.448", "Ge -8.028 -1.996 14.867", "Ge -6.022 -6.007 16.287", "Ge -4.314 -8.018 7.869", "Ge -3.962 -6.011 9.199", "Ge -5.974 -1.997 10.614", "Ge -10.038 -8.016 12.029", "Ge -4.019 -4.002 13.448", "Ge -4.015 -1.996 14.867", "Ge -10.035 -6.007 16.287", "Ge -4.315 -4.005 7.869", "Ge -3.962 -1.998 9.199", "Ge -9.986 -6.010 10.614", "Ge -2.012 -4.003 12.029", "Ge -8.032 -8.016 13.448", "Ge -8.028 -6.008 14.867", "Ge -2.009 -1.995 16.288", "Ge -8.328 -4.005 7.869", "Ge -7.975 -1.998 9.198", "Ge -5.974 -6.010 10.614", "Ge -6.025 -4.003 12.029", "Ge -4.019 -8.015 13.448", "Ge -4.015 -6.008 14.866", "Ge -6.022 -1.995 16.287", "H -9.834 -8.018 7.607", "H -7.677 -8.018 6.486", "H -11.690 -8.018 6.486", "H -5.821 -8.017 7.607", "H -5.822 -4.005 7.608", "H -3.665 -4.005 6.486", "H -9.835 -4.005 7.609", "H -7.679 -4.004 6.485", "Ge -6.024 -4.001 17.707", "Ge -4.018 -8.012 19.127", "Ge -4.020 -6.007 20.549", "Ge -6.027 -1.992 21.968", "Ge -10.041 -8.012 23.389", "Ge -4.022 -3.994 24.808", "Ge -4.029 -1.994 26.238", "Ge -10.043 -5.999 27.653", "Ge -2.014 -3.994 29.078", "Ge -8.030 -8.007 30.470", "Ge -2.011 -4.001 17.707", "Ge -8.031 -8.012 19.127", "Ge -8.033 -6.006 20.549", "Ge -2.014 -1.990 21.967", "Ge -6.029 -8.013 23.393", "Ge -8.037 -3.996 24.806", "Ge -8.035 -1.993 26.231", "Ge -6.032 -5.995 27.637", "Ge -6.039 -4.010 29.085", "Ge -4.045 -7.993 30.483", "Ge -6.024 -8.014 17.707", "Ge -8.031 -4.000 19.128", "Ge -8.032 -1.992 20.547", "Ge -6.027 -6.007 21.971", "Ge -6.028 -3.998 23.387", "Ge -4.020 -8.011 24.813", "Ge -4.021 -5.999 26.227", "Ge -6.037 -1.997 27.665", "Ge -10.053 -8.005 29.073", "Ge -4.023 -4.000 30.495", "Ge -10.037 -8.013 17.706", "Ge -4.018 -4.000 19.129", "Ge -4.020 -1.992 20.547", "Ge -10.040 -6.005 21.970", "Ge -2.016 -3.995 23.386", "Ge -8.038 -8.014 24.814", "Ge -8.041 -6.001 26.224", "Ge -2.016 -1.992 27.650", "Ge -6.033 -7.999 29.047", "Ge -8.044 -4.007 30.520", "Ge -8.060 -6.037 31.932", "Ge -2.024 -2.004 33.320", "Ge -2.023 0.014 34.720", "Ge -8.035 -3.647 36.173", "Ge -8.174 -0.361 36.311", "Ge -4.029 -5.998 31.927", "Ge -6.026 -1.892 33.299", "Ge -6.091 -0.013 34.927", "Ge -4.079 -4.023 36.020", "Ge -3.460 -2.023 37.449", "Ge -4.019 -1.978 31.889", "Ge -10.063 -6.080 33.382", "Ge -10.010 -4.048 34.734", "Ge -7.965 -7.963 36.211", "Ge -7.077 -6.284 37.874", "Ge -8.047 -1.967 31.900", "Ge -6.044 -5.983 33.335", "Ge -6.089 -3.895 34.663", "Ge -4.572 -5.984 37.435", "Ni -3.213 -5.637 39.357", "Ni -7.348 -4.052 38.405", "Ni -4.192 -7.947 38.753", "Ni -4.595 -1.392 39.603", "Ge -2.160 -1.204 39.577", "Al -4.859 -3.776 39.043", "Ge -9.625 -4.240 38.583", "Ge -6.825 -1.845 38.934", "Ni -6.981 -0.694 40.963", "Ni -7.134 -7.171 40.121", "Ni -8.612 -2.871 40.410", "Ni -4.538 -4.440 41.366", "Ge -10.204 -4.482 41.228", "Ge -4.740 -6.784 40.747", "Ge -9.465 -7.094 40.093", "Ge -6.925 -4.823 40.593", "Ni -6.875 -3.671 42.624", "Ni -2.880 -2.154 41.712", "Ni -8.443 -5.953 42.133", "Ni -4.387 -7.432 43.022", "Ge -10.051 -7.533 42.876", "Ge -8.544 -1.753 42.452", "Ge -5.230 -2.128 41.825", "Ge -6.780 -7.846 42.356", "Ni -2.775 -5.197 43.446", "Ge -5.141 -5.127 43.574", "Ni -8.947 -2.106 37.759", "Ni -6.771 -6.692 44.357", "Ni -4.285 -0.961 43.843", "Ni -8.273 -2.458 44.702", "Ge -5.922 -2.509 44.574", "Ge -8.421 -4.796 44.139", "Ge -2.626 -2.852 43.994", "Ni -2.646 -1.688 46.016", "Ni -6.689 -0.188 45.123", "Ni -4.179 -3.953 45.516", "Ni -8.153 -5.469 46.400", "Ge -5.798 -5.525 46.287", "Ge -8.323 -7.811 45.854", "Ge -1.013 -0.131 45.248", "Ge -10.534 -5.880 45.690", "Ni -2.516 -4.716 47.696", "Ni -6.568 -3.204 46.810", "Ni -4.058 -7.003 47.193", "Ni -4.030 -0.472 48.113", "Ge -1.681 -0.540 47.994", "Ge -4.185 -2.811 47.542", "Ge -8.921 -3.142 46.935", "Ge -6.408 -0.872 47.391", "Ni -10.410 -7.732 49.405", "Ni -6.447 -6.239 48.502", "Ni -7.952 -1.979 48.897", "Ni -3.905 -3.532 49.793", "Ge -9.565 -3.555 49.637", "Ge -4.068 -5.842 49.189", "Ge -8.791 -6.161 48.639", "Ge -6.289 -3.894 49.074", "Ni -6.312 -2.747 51.088", "Ni -2.320 -1.272 50.252", "Ni -7.831 -4.986 50.594", "Ni -3.786 -6.484 51.423", "Ge -9.449 -6.552 51.405", "Ge -7.965 -0.803 50.918", "Ge -4.675 -1.192 50.346", "Ge -6.160 -6.935 50.762", "Ni -6.199 -5.740 52.740", "Ni -2.192 -4.257 51.808", "Ni -7.705 -8.020 52.254", "Ni -7.701 -1.494 53.126", "Ge -5.348 -1.563 53.013", "Ge -7.872 -3.814 52.664", "Ge -4.551 -4.172 52.069", "Ge -1.995 -1.959 52.548", "Ni -2.071 -0.742 54.432", "Ni -10.135 -7.265 53.550", "Ni -3.611 -3.020 53.936", "Ni -7.586 -4.522 54.818", "Ge -5.234 -4.591 54.704", "Ge -7.746 -6.860 54.256", "Ge -4.461 -7.197 53.663", "Ge -9.975 -4.928 54.112"]}, "notes_on_the_results": {"warnings": ["In r²SCAN the Fermi level of the clean and doped cells lies at or past a band edge of Ge. Carriers then limit the shift, which depends on the method's gap and the slab's thickness."]}, "run_times": ["r²SCAN relaxation in our DFT code, 28 runs (176 to 177 atoms): 667 to 1,327 s each on 16 vCPUs (AMD EPYC).", "search of the dopant's sites with the learned potential PET-MAD (176 atoms): 511 s on 16 vCPUs (Intel Xeon).", "r²SCAN single point in our DFT code, 14 runs (2 to 176 atoms): 5 to 211 s each on 16 vCPUs (AMD EPYC).", "r²SCAN single point in our DFT code, 18 runs (176 to 352 atoms): 300 to 520 s each on 32 vCPUs (AMD EPYC).", "HSE06 single point in our DFT code, 12 runs (176 atoms): 384 to 719 s each on 32 vCPUs (AMD EPYC).", "r²SCAN relaxation in our DFT code, 4 runs (352 atoms): 359 to 977 s each on 60 vCPUs (AMD EPYC, Intel Xeon).", "r²SCAN band edges of a bulk crystal in our DFT code, 2 runs (2 atoms): 6 to 7 s each on 16 vCPUs (AMD EPYC).", "HSE06 band edges of a bulk crystal in our DFT code (2 atoms): 9 s on 16 vCPUs (AMD EPYC)."]}